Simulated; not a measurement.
{"formula": "MoSe1.25S0.75", "space_group": "P6_3/mmc", "property": "random alloy", "of": {"alloy": "Mo(Se1-xSx)2", "x": 0.375}, "method": {"name": "r²SCAN+rVV10 on a special quasirandom cell of 108 atoms, at 0 K and without the entropy of mixing; the gap is HSE06's without spin–orbit coupling, self-consistent on one k-point, plus what a dense mesh adds in the end members, and with degenerate band edges averaged", "program": "The DFT code, and icet 4.0 for the arrangement", "known_error": "In our tests on 150 semiconductors to which it gave 1 to 4 eV, HSE06 missed the measured gap by 0.3 eV on average, and was up to about 1 eV too narrow in ionic ones; in 15 alloys, mostly of tetrahedral semiconductors, its bowing was 0.2 eV off on average."}, "notes": ["The distances are means over each shared site's 3 nearest atoms.", "The formation energy is relative to bcc Mo, orthorhombic S₈ and trigonal Se.", "Our list of phases has no other structure of this formula, so none was compared.", "Coordinates of k are in the reciprocal axes of the conventional cell."], "structure": {"cell": {"a": 3.253, "c": 12.938}, "sites": [["Mo", "2c", "1/3", "2/3", 0.25], [{"Se": 0.625, "S": 0.375}, "4f", "1/3", "2/3", 0.6248]], "relaxed_in": "r²SCAN+rVV10", "starting_structure": "one between the relaxed MoSe2 and MoS2, both begun in the structure of MoSe2, which is a calculated one from the Materials Project"}, "values": {"band_gap_eV": 1.43, "band_gap_with_spin_orbit_eV": 1.42, "gap_type": "indirect", "valence_top_at": "Γ", "conduction_bottom_at": "near k = (0.18, 0.18, 0)", "least_direct_gap_eV": 1.9, "gaps_to_the_conduction_edge_at_other_points_eV": {"K": 1.53}, "bowing_at_this_x_eV": 0.0, "end_members_gaps_in_this_structure_eV": {"MoSe2": 1.39, "MoS2": 1.47}, "mixing_energy_meV_per_atom": 1.9, "interaction_parameter_eV_per_shared_site": 0.012, "formation_energy_eV_per_atom": -0.842, "density_g_per_cm3": 6.13, "volume_Å3_per_atom": 19.76, "volume_above_vegards_law_percent": 0.6, "mean_nearest_neighbour_distances_Å": {"Mo–Se": 2.53, "Mo–S": 2.41}}, "ground_state": {"method": "r²SCAN+rVV10", "program": "dft", "energy_above_hull_meV_per_atom": 2}, "notes_on_the_results": {"notes": ["The structure is the supercell's average, in MoSe2's symmetry, and the atoms lie up to 0.15 Å from its sites. A learned potential took the relaxation's first steps, and DFT finished it."]}, "run_times": {"this_property": ["r²SCAN+rVV10 single point, 5 runs (6 atoms): from 12 s (144 k-points) to 23 s (98 k-points, spin-polarised) on 4 vCPUs, summing to 85 s.", "r²SCAN+rVV10 relaxation, 7 runs (6 atoms): from 18 s (72 k-points, 4 steps) to 54 s (98 k-points, 10 steps) on 4 vCPUs, summing to 3.9 min.", "r²SCAN+rVV10 relaxation (108 atoms, 2×2×2 k-mesh, 6 steps): 31 min on 16 vCPUs (Intel Xeon).", "r²SCAN+rVV10 single point with band energies, 8 runs (6 atoms): from 7 s (300 k-points, bands at 8 k-points) to 14 s (300 k-points, bands at 97 k-points) on 4 vCPUs, summing to 73 s.", "r²SCAN+rVV10 single point with band energies (108 atoms, 1 k-point, bands at 5 k-points): 14 min on 16 vCPUs (Intel Xeon).", "The learned potential PET-MAD, first guess at the structure, which DFT may not use (6 atoms): 11 s on 4 vCPUs (Intel Xeon).", "The learned potential PET-MAD, relaxations of the shaken end members, with the choice of their supercell (108 atoms): 34 s on 4 vCPUs (Intel Xeon).", "HSE06 single point with band energies, 4 runs (6 atoms, bands at 3 k-points): from 20 s (18 k-points) to 64 s (128 k-points) on 16 vCPUs, summing to 2.5 min.", "icet and the learned potential PET-MAD, search for a special quasirandom structure, and its relaxation to start DFT from (108 atoms): 78 s on 4 vCPUs (AMD EPYC).", "r²SCAN+rVV10+SOC single point with band energies, 2 runs (6 atoms, 18 k-points, bands at 3 k-points): 21 to 45 s each on 4 vCPUs.", "HSE06 single point with unfolded bands (108 atoms, 1 k-point, bands at 3 k-points): 23 min on 32 vCPUs (AMD EPYC).", "Together these used 26 vCPU-hours.", "Its runs, timed or not, include those on its pure end members."]}}